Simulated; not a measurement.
{"formula": "InGaPaCl6", "space_group": "P-31c", "property": "effective masses", "method": {"name": "r²SCAN+rVV10 without spin–orbit coupling or phonons, as the bare bands' conductivity masses, averaged over each edge's carriers at 300 K", "program": "The DFT code and BoltzTraP2 26.3.1"}, "notes": ["A carrier's mass is the harmonic mean over directions.", "The distance to the next band is the least at one k-point, among the states within 0.1 eV of the edge.", "A density-of-states mass is that of one band with both spins which would hold as many carriers.", "The moments are held in their order, which a real crystal may have lost at 300 K. Another order, even of nearly the same energy, can halve or double a heavy mass.", "Values are capped at 50 mₑ. A heavier mass is only rough, and the interpolation's noise can make it far too light.", "In reality an actinide's 5f bands are much changed by spin–orbit coupling and by correlation, which are left out, so the figures for any edge that is made of them are only a rough guide.", "The remaining notes are on the crystal's structure and ground state.", "Few compounds of Pa have been made, so a missing competing phase is likelier than usual.", "A partly filled 5f shell has several states in r²SCAN, and a calculation can end in one that is up to 0.1 eV per atom above the lowest, with another gap and another ranking of the magnetic orders.", "r²SCAN puts the filled 5f levels of protactinium too high and the empty ones too low, so the real gap may be much wider than r²SCAN's, as it was by 1.5 to 2 eV in our tests of three dioxides.", "With spin–orbit coupling a gap in r²SCAN+rVV10 is usually too narrow, so it needn't be nearer the real one than the gap without.", "r²SCAN+rVV10 can choose the wrong magnetic order, or give one to a crystal that really has none."], "caution": "Some of these results are doubtful; see the notes after them.", "structure": {"cell": {"a": 7.465, "c": 12.131}, "sites": [["In", "2b", 0, 0, 0], ["Ga", "2c", "1/3", "2/3", 0.25], ["Pa", "2d", "2/3", "1/3", 0.25], ["Cl", "12i", 0.0319, 0.3796, 0.6275]], "relaxed_in": "r²SCAN+rVV10", "starting_structure": "a calculated one from the Alexandria database"}, "values": {"electron_mass_mₑ": 39, "electron_masses_by_direction_mₑ": {"in the ab plane": 42, "along c": 34}, "electron_density_of_states_mass_mₑ": 15, "effective_density_of_conduction_states_at_300_K_per_cm3": 1.4e+21, "conduction_bottom_at": "M", "distance_to_the_next_conduction_band_of_its_spin_eV": 0.0, "distance_to_the_conduction_bottom_of_the_other_spin_eV": 0.36, "hole_mass_mₑ": "over 50", "hole_masses_by_direction_mₑ": {"in the ab plane": "over 50", "along c": "over 50"}, "hole_density_of_states_mass_mₑ": 20, "effective_density_of_valence_states_at_300_K_per_cm3": 2.3e+21, "valence_top_at": "Γ", "distance_to_the_next_valence_band_of_its_spin_eV": 0.0, "distance_to_the_valence_top_of_the_other_spin_eV": 1.44}, "ground_state": {"method": "r²SCAN+rVV10", "program": "dft", "energy_above_hull_meV_per_atom": 77, "magnetic_order": "ferromagnetic", "kind_of_order_is_decided_in_this_method": false}, "notes_on_the_results": {"notes": ["The valence band comes within 0.02 eV of its top at M too.", "Holes, whose edge lies at Γ: 2000 mₑ in the ab plane and 970 along c, with a harmonic mean of 1500. Their band comes within 0.02 eV of that edge at M, where the gap counts as direct. Their density-of-states mass, that of one band with both spins which would hold as many carriers as all their valleys do, is 20.3 mₑ. At the edge's own wavevector, the next band of its spin lies 0.02 eV lower. Among the states within 0.1 eV of the edge, that vertical distance falls to zero. The other spin's edge lies about 1.44 eV lower.", "The gap of these bands, 1.29 eV, is well under HSE06's, 3.37, so their edges may be other states than the real ones, or have other shapes.", "The remaining notes are on the crystal's structure and ground state.", "The ground state's moments on protactinium are the spins alone, without the orbital moments that spin–orbit coupling brings. The real moments on protactinium, and their order, may be quite different, or they may vanish.", "The magnetic order is undecided, since the lowest states are too close to rank with confidence. The spins lie 7.4 Å or more apart and hardly couple, so they would be paramagnetic at all but the lowest temperatures."], "on_the_method": {"known_error": "We have no test on magnets or on bands as narrow as its electrons' and holes', whose masses depend strongly on the functional, and whose real carriers often hop as small polarons."}}, "run_times": {"this_property": ["r²SCAN+rVV10 single point with band energies, 4 runs (18 atoms, 75 k-points, spin-polarised): from 17 s (bands at 55 k-points) to 2.0 min (bands at 320 k-points) on 16 vCPUs, summing to 4.2 min.", "BoltzTraP2, band interpolation and Boltzmann transport (18 atoms, 20 bands, 39 irreducible k-points): 5 s on 4 vCPUs (Intel Xeon).", "Together these used 67 vCPU-minutes."]}}